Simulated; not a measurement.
{"material": "amorphous SiO₂/largely crystalline HfO₂ with an oxide layer of Sm, at 10.9×10¹⁴ cations/cm²", "family": "thinner and thicker dipole layers between amorphous silica and largely crystalline hafnia", "design": {"dopant": "Sm", "codopant": null, "share": 50, "cations": 12}, "added_cations_1e14_per_cm2": {"Sm": 10.88}, "method": "Learned potentials made this structure. NEP89 quenched the two films, and PET-MAD relaxed them, and then, with every mass set to 25 u, melted the middle of the stack at 5000 K, held it at 3200 K for 4.5 ps, cooled it to 1400 K in 9 ps and then to 100 K, and relaxed it. r²SCAN in our DFT code at 500 eV (PAW, Γ point, dipole correction) then relaxed it for up to 12 steps, towards 0.12 eV/Å. Atoms tagged 0 stayed where the potentials put them, and those tagged 2 moved as one body. The undoped stacks' and crystalline oxides' values were calculated beforehand in our DFT code, with the same PAW files. A threshold shift is the vacuum step of a blank, which is the same stack with a layer of HfO₂, less this stack's. The learned potential is poor for open 4f shells, so it melted Y in place of Sm, and only the DFT relaxation tells the two apart. There Sm is trivalent, with its 4f electrons held in the core, so their levels are left out of the gap. The blank's layer has as many cations as this one. What HSE06 adds to the blank is taken from a blank with eight. No cell was tested for whether bonds still join the silica to the hafnia.", "check_against_measurements": "At this dose the method failed its check. With La, Al and Y, mean shifts from the blank were 0.37 V off, where predicting no shift gives 0.29, though the three came out in the measured order. From the stack with no layer, which wasn't the check's zero, they were 0.20 V off. The measured values were interpolated or scaled from other doses, and the other elements and quantities are unchecked at this one. No measured shift was compared for Sm.", "limits": "There is no silicon channel, gate metal or fixed charge, and the layer was put at the interface by hand. The potentials have no explicit long-range electrostatics. PET-MAD's energies favour large dipoles more than r²SCAN's do, so it probably exaggerates differences between layers. The slab's free faces can set its gap. The melt's height is fixed by an assumed volume for each oxide, which the added thickness mostly repeats.", "note": "This is one small glass. Its step scatters from glass to glass by 0.6 to 1.2 V, depending on the layer, so only the mean of many is a prediction. A state's shares are as our DFT code divides it among the atoms, and another division would give other shares.", "caution": "Some of these results are doubtful; see the notes after them.", "zero_of_the_shifts": "The blank only adds HfO₂ to HfO₂, which should shift nothing, yet its vacuum step lies 0.41 ± 0.05 V from that of the stack with no layer, for an unknown cause. So the zero of these shifts is unsure by about that much, and those from the blank were mostly more negative than the measured ones.", "threshold_shift_of_all_cells_V": {"mean": -0.687, "standard_error": 0.083, "cells": 125, "mean_from_the_stack_with_no_layer": -0.275}, "r2SCAN": {"vacuum_step_hafnia_less_silica_eV": -1.145, "slab_gap_eV": 4.395, "highest_filled_state_shares": {"O": 0.95, "Si": 0.0, "Hf": 0.05, "Sm": 0.0}, "lowest_empty_state_shares": {"O": 0.59, "Si": 0.04, "Hf": 0.2, "Sm": 0.17}, "threshold_shift_V": 1.051, "largest_force_left_eV_per_angstrom": 0.158, "dopants": {"Sm": {"effective_coordination_number": 5.53, "oxygen_bond_angstrom": 2.35, "share_of_its_oxygens_on_Si": 0.32, "share_of_its_oxygens_on_Hf": 0.6}}, "Si_O_Si_bridges": 42, "oxygens_on_one_Si": 12, "O_O_bonds": 0}, "HSE06_on_that_structure": {"vacuum_step_hafnia_less_silica_eV": -1.241, "slab_gap_eV": 5.468}, "structure_from_the_learned_potentials": {"cell_angstrom": [10.5, 10.5, 31.0], "elements": "O O O O Si O O Si O O O Si O O Si O O Si O O O O O O O O O O Si O Si O Si O O Si O Si O O O O Si O Si O O Si O O Si Si Si O O Si O O O O O Si Si O Si Si O Si Si Si O O O O O O O O O O O Hf Hf O Hf Hf O O O O O O O O O O O O O Hf O Hf O Hf O O O Hf O O O O Hf O O O O O Hf O Hf O Hf Hf Hf Hf Hf Hf Hf Hf O O O Hf Hf O O Hf O O O Hf O Hf O O O O O O O Sm Sm O O O Sm Sm Sm O Sm O Sm O Sm Sm Sm O O O Sm O O Sm", "tags": "101111010100111100110011010010011000100010010101010101110000000101001001112111112221212111222121222222121211122211112212112111112122122222221112111111111111111111111111111111", "positions_angstrom": [[1.189, 1.903, 10.105], [8.316, 8.392, 5.623], [5.427, 3.498, 11.413], [2.063, 1.306, 12.579], [1.611, 2.445, 11.577], [5.087, 5.062, 14.636], [6.318, 6.711, 5.445], [6.207, 2.104, 11.695], [1.421, 1.264, 5.699], [5.919, 8.939, 10.487], [6.534, 1.057, 6.124], [5.37, 5.598, 6.137], [3.707, 10.044, 10.291], [4.228, 5.072, 9.747], [9.051, 6.338, 11.829], [0.116, 3.052, 12.165], [9.181, 1.003, 5.765], [1.27, 0.757, 8.996], [7.675, 7.232, 11.97], [7.84, 2.358, 11.764], [0.269, 9.429, 5.9], [5.67, 9.144, 5.932], [8.74, 4.751, 12.376], [3.203, 7.54, 9.206], [2.613, 5.385, 7.74], [5.124, 7.57, 14.057], [7.86, 4.992, 8.301], [8.038, 2.604, 7.482], [4.208, 6.199, 13.8], [3.978, 0.631, 5.9], [2.709, 4.539, 6.356], [9.302, 6.163, 10.234], [4.124, 4.457, 11.229], [3.137, 3.019, 6.653], [5.168, 0.045, 8.197], [8.206, 8.943, 8.524], [1.348, 9.703, 9.581], [0.126, 0.5, 6.282], [1.202, 4.577, 5.763], [2.591, 0.856, 8.069], [2.716, 3.64, 11.432], [9.595, 8.329, 7.945], [6.825, 8.054, 6.206], [4.267, 5.687, 12.247], [2.78, 1.459, 6.568], [5.881, 1.064, 10.504], [8.992, 4.563, 5.961], [8.155, 3.085, 16.63], [10.44, 6.802, 5.971], [5.696, 1.597, 13.152], [10.389, 5.257, 6.444], [2.623, 8.808, 10.151], [3.793, 6.082, 8.58], [10.3, 6.866, 12.626], [9.315, 3.576, 9.983], [7.287, 8.742, 11.389], [3.939, 5.173, 5.468], [8.042, 10.459, 7.958], [7.034, 8.044, 7.835], [0.086, 0.824, 7.895], [4.993, 6.322, 7.537], [9.786, 8.22, 6.33], [7.77, 4.099, 6.951], [8.35, 9.009, 10.151], [9.235, 4.966, 9.17], [5.21, 10.265, 9.8], [6.305, 4.276, 6.293], [5.329, 0.082, 6.574], [9.096, 3.354, 11.552], [7.97, 1.132, 6.846], [10.423, 5.112, 8.078], [2.381, 8.338, 11.66], [0.86, 0.524, 16.63], [9.619, 3.632, 21.854], [5.613, 7.126, 25.501], [9.74, 6.98, 21.967], [7.496, 1.646, 16.313], [7.32, 2.183, 20.576], [6.851, 10.391, 21.473], [4.498, 5.114, 19.63], [8.375, 1.874, 23.739], [1.655, 8.871, 25.127], [4.242, 0.122, 24.028], [5.172, 3.146, 17.155], [9.489, 3.624, 24.028], [8.673, 3.654, 20.034], [5.653, 5.369, 23.545], [1.746, 3.676, 21.377], [3.522, 0.298, 17.623], [9.728, 3.401, 16.675], [8.055, 7.12, 25.553], [2.803, 0.122, 25.552], [3.126, 5.372, 23.74], [1.233, 7.756, 16.41], [0.362, 7.124, 25.499], [4.665, 3.629, 21.796], [5.613, 3.622, 25.503], [0.405, 8.87, 23.542], [2.803, 3.622, 25.555], [1.654, 5.372, 25.127], [8.054, 0.121, 25.552], [6.907, 8.871, 25.129], [1.478, 6.812, 20.522], [1.655, 1.87, 25.128], [4.316, 0.144, 21.88], [0.403, 5.372, 23.541], [4.72, 9.366, 19.628], [3.092, 0.03, 19.695], [1.884, 9.096, 18.825], [3.126, 1.873, 23.739], [8.377, 8.871, 23.738], [8.374, 5.373, 23.737], [5.95, 4.639, 18.286], [9.702, 0.323, 21.869], [9.153, 6.144, 15.067], [4.394, 7.146, 21.929], [8.054, 3.623, 25.555], [5.653, 1.864, 23.545], [2.131, 9.59, 16.794], [0.403, 1.863, 23.543], [3.115, 3.531, 19.939], [6.591, 7.34, 20.581], [6.906, 1.87, 25.129], [5.502, 8.856, 21.36], [9.701, 7.815, 15.896], [5.56, 5.609, 21.35], [5.615, 1.698, 21.461], [0.644, 1.782, 21.314], [4.24, 3.623, 24.032], [8.381, 0.327, 20.227], [2.803, 7.122, 25.553], [5.654, 8.87, 23.545], [1.717, 0.092, 21.237], [9.492, 0.123, 24.026], [6.906, 5.372, 25.13], [3.126, 8.872, 23.738], [0.363, 3.624, 25.497], [4.241, 7.124, 24.028], [5.613, 0.123, 25.501], [0.362, 0.122, 25.499], [1.958, 1.888, 19.457], [0.4, 5.429, 21.446], [10.072, 5.05, 19.618], [9.491, 7.123, 24.026], [6.452, 6.285, 17.387], [9.541, 7.233, 17.817], [10.118, 9.372, 14.543], [1.349, 2.967, 15.196], [9.362, 1.792, 14.273], [9.788, 1.897, 19.706], [7.689, 3.519, 18.133], [5.656, 0.843, 17.617], [5.62, 2.927, 14.997], [7.492, 4.05, 15.464], [9.211, 9.039, 19.91], [7.268, 10.245, 18.609], [1.146, 2.62, 17.364], [0.885, 0.93, 14.379], [0.409, 8.754, 21.214], [7.129, 9.658, 12.732], [8.043, 0.043, 14.648], [4.523, 1.871, 19.734], [6.885, 6.433, 15.226], [2.66, 9.708, 14.734], [7.691, 8.025, 18.639], [1.046, 6.52, 18.419], [4.707, 9.853, 13.761], [5.552, 0.285, 15.426], [2.685, 6.41, 14.205], [7.004, 4.818, 20.145], [10.044, 3.965, 14.5], [2.115, 4.407, 18.407], [7.802, 8.51, 15.959], [1.437, 7.971, 13.481]]}, "structure_after_r2SCAN": {"cell_angstrom": [10.5, 10.5, 31.0], "elements": "O O O O Si O O Si O O O Si O O Si O O Si O O O O O O O O O O Si O Si O Si O O Si O Si O O O O Si O Si O O Si O O Si Si Si O O Si O O O O O Si Si O Si Si O Si Si Si O O O O O O O O O O O Hf Hf O Hf Hf O O O O O O O O O O O O O Hf O Hf O Hf O O O Hf O O O O Hf O O O O O Hf O Hf O Hf Hf Hf Hf Hf Hf Hf Hf O O O Hf Hf O O Hf O O O Hf O Hf O O O O O O O Sm Sm O O O Sm Sm Sm O Sm O Sm O Sm Sm Sm O O O Sm O O Sm", "tags": "101111010100111100110011010010011000100010010101010101110000000101001001112111112221212111222121222222121211122211112212112111112122122222221112111111111111111111111111111111", "positions_angstrom": [[1.2, 1.865, 10.124], [8.316, 8.392, 5.623], [5.314, 3.544, 11.565], [2.179, 1.363, 12.606], [1.613, 2.448, 11.569], [4.586, 5.28, 14.491], [6.318, 6.711, 5.445], [6.147, 2.123, 11.626], [1.421, 1.264, 5.699], [5.877, 8.902, 10.288], [6.534, 1.057, 6.124], [5.37, 5.598, 6.137], [3.667, 10.008, 10.373], [4.271, 5.006, 9.676], [8.81, 6.235, 11.761], [0.06, 2.894, 12.149], [9.181, 1.003, 5.765], [1.27, 0.757, 8.996], [7.446, 7.139, 11.859], [7.768, 2.262, 11.451], [0.269, 9.429, 5.9], [5.67, 9.144, 5.932], [8.517, 4.629, 12.225], [3.172, 7.5, 9.29], [2.613, 5.385, 7.74], [4.429, 7.794, 13.865], [7.86, 4.992, 8.301], [8.038, 2.604, 7.482], [3.694, 6.33, 13.621], [3.978, 0.631, 5.9], [2.709, 4.539, 6.356], [9.217, 6.184, 10.199], [4.04, 4.509, 11.185], [3.137, 3.019, 6.653], [5.168, 0.045, 8.197], [8.206, 8.943, 8.524], [1.334, 9.695, 9.556], [0.126, 0.5, 6.282], [1.202, 4.577, 5.763], [2.591, 0.856, 8.069], [2.637, 3.683, 11.372], [9.595, 8.329, 7.945], [6.825, 8.054, 6.206], [3.976, 5.828, 12.08], [2.78, 1.459, 6.568], [5.676, 1.122, 10.462], [8.992, 4.563, 5.961], [7.564, 3.382, 16.416], [10.44, 6.802, 5.971], [5.787, 1.569, 13.096], [10.389, 5.257, 6.444], [2.56, 8.787, 10.203], [3.793, 6.082, 8.58], [10.029, 6.616, 12.674], [9.417, 3.582, 9.966], [7.157, 8.688, 11.291], [3.939, 5.173, 5.468], [8.042, 10.459, 7.958], [7.034, 8.044, 7.835], [0.086, 0.824, 7.895], [4.993, 6.322, 7.537], [9.786, 8.22, 6.33], [7.77, 4.099, 6.951], [8.325, 8.97, 10.152], [9.235, 4.966, 9.17], [5.138, 10.258, 9.778], [6.305, 4.276, 6.293], [5.329, 0.082, 6.574], [9.043, 3.24, 11.49], [7.97, 1.132, 6.846], [10.423, 5.112, 8.078], [2.222, 8.458, 11.741], [0.006, 0.522, 16.457], [8.841, 3.904, 21.658], [4.828, 7.424, 25.301], [8.971, 7.235, 21.756], [6.83, 1.97, 16.106], [6.562, 2.478, 20.294], [6.11, 10.696, 21.275], [3.795, 5.428, 19.461], [7.59, 2.172, 23.539], [0.87, 9.169, 24.927], [3.457, 0.421, 23.828], [4.54, 3.442, 16.992], [8.704, 3.922, 23.828], [7.963, 3.935, 19.8], [4.869, 5.667, 23.345], [0.999, 3.989, 21.295], [2.55, 0.815, 17.549], [9.155, 3.58, 16.529], [7.27, 7.418, 25.353], [2.018, 0.42, 25.352], [2.341, 5.671, 23.54], [0.699, 7.947, 16.2], [-0.423, 7.422, 25.299], [3.922, 3.928, 21.617], [4.828, 3.92, 25.303], [-0.38, 9.168, 23.342], [2.018, 3.92, 25.355], [0.87, 5.67, 24.927], [7.269, 0.42, 25.351], [6.122, 9.169, 24.928], [0.838, 6.97, 20.397], [0.87, 2.168, 24.927], [3.564, 0.44, 21.646], [-0.382, 5.671, 23.341], [4.049, 9.749, 19.365], [2.366, 0.37, 19.664], [1.214, 9.362, 18.788], [2.341, 2.172, 23.539], [7.592, 9.17, 23.538], [7.59, 5.671, 23.537], [5.261, 4.922, 18.113], [8.934, 0.644, 21.687], [8.683, 6.465, 14.984], [3.656, 7.467, 21.722], [7.269, 3.922, 25.355], [4.868, 2.162, 23.345], [1.448, 9.811, 16.753], [-0.382, 2.161, 23.343], [2.429, 3.84, 19.898], [5.849, 7.646, 20.396], [6.121, 2.168, 24.929], [4.773, 9.158, 21.136], [9.134, 8.158, 15.782], [4.847, 5.938, 21.151], [4.921, 1.992, 21.274], [-0.109, 2.084, 21.19], [3.455, 3.921, 23.831], [7.664, 0.636, 20.021], [2.018, 7.42, 25.353], [4.869, 9.168, 23.345], [0.994, 0.398, 21.191], [8.707, 0.421, 23.826], [6.121, 5.67, 24.929], [2.341, 9.17, 23.538], [-0.422, 3.922, 25.297], [3.456, 7.422, 23.828], [4.828, 0.421, 25.301], [-0.423, 0.42, 25.299], [1.253, 2.175, 19.518], [-0.36, 5.679, 21.271], [9.389, 5.287, 19.408], [8.707, 7.421, 23.826], [5.758, 6.54, 17.184], [8.979, 7.558, 17.686], [9.578, 9.537, 14.274], [0.929, 3.058, 15.143], [8.871, 2.121, 14.04], [9.09, 2.177, 19.502], [7.058, 3.89, 17.889], [4.862, 1.136, 17.494], [5.046, 3.08, 14.776], [6.99, 4.342, 15.224], [8.484, 9.363, 19.722], [6.612, 10.582, 18.387], [0.558, 2.636, 17.329], [0.381, 1.111, 14.164], [-0.262, 8.998, 20.973], [6.939, 9.606, 12.57], [7.475, 0.342, 14.43], [3.792, 2.193, 19.592], [6.355, 6.692, 15.011], [2.058, 9.882, 14.731], [6.997, 8.325, 18.381], [0.481, 6.646, 18.234], [3.921, 10.121, 13.462], [4.646, 0.686, 15.261], [2.156, 6.281, 14.017], [6.308, 5.112, 19.976], [9.698, 4.311, 14.418], [1.501, 4.557, 18.279], [7.216, 8.808, 15.854], [0.982, 8.039, 13.537]]}, "notes_on_the_results": {"known_limit": "Where our DFT code holds a lanthanide's 4f shell in the core, it uses pslibrary's PAW files with an added f projector. That projector was set by agreement with VASP, so a repeat in VASP isn't wholly independent. "}, "run_times": ["melt and quench of 2 cells with the learned potential PET-MAD, 64 runs (174 atoms): 2,109 to 6,602 s each on 4 vCPUs (AMD EPYC, Intel Xeon).", "r²SCAN relaxation in our DFT code, 126 runs (174 atoms): 210 to 1,578 s each on 16 vCPUs (AMD EPYC, Intel Xeon).", "HSE06 single point in our DFT code, 4 runs (174 atoms): 785 to 1,140 s each on 16 vCPUs (AMD EPYC, Intel Xeon)."]}